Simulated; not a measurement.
{"formula": "BaAg2Sn2", "space_group": "C2/m", "property": "relaxed structure and formation energy", "method": {"name": "r²SCAN", "program": "dft", "known_error": "On alloys and other crystals with few anions or none in our tests, it missed measured formation enthalpies by 0.05 eV per atom and volumes by 1.5% on average. Its competing phases and elements may have used any of our builds. Put on one zero, their energies agreed within 0.13 meV per atom in nine of ten, but about one magnetic run in fifty ended in another state."}, "notes": ["A learned potential took the relaxation's first steps, and DFT finished it. No distortion of lower symmetry was looked for, except any that an order of spins or orbitals brings, so the crystal may be unstable against one.", "The values with spin–orbit coupling rest on a further run, with no atom moved. All the others leave it out.", "The hull is built from a list of measured and predicted phases of these elements, in the same method. Most of those were relaxed by a learned potential and then loosely by DFT, which in a few left the potential's cell as it was.", "In our tests the cohesive energies of 22 transition metals missed by 0.4 eV per atom on average, and a compound carries its elements' errors in proportion.", "The states at the Fermi level are averaged over about 0.1 eV.", "The formation energy is relative to bcc Ba, fcc Ag and grey Sn.", "r²SCAN puts grey tin, the reference for Sn, about 0.1 eV per atom too far below white tin, the metal (against the real difference in Mehl et al., arXiv:2010.07168). So a metal's formation energy can be about 0.1 eV too high for each Sn atom, as our fit to measured intermetallics also finds, with a wide scatter. That changes its energy above the hull only where elemental Sn is a competing phase."], "structure": {"cell": {"a": 6.858, "b": 6.859, "c": 6.676, "beta": 120.55}, "sites": [["Ba", "2a", 0, 0, 0], ["Ag", "4h", 0, 0.2427, 0.5], ["Sn", "4i", 0.3792, 0, 0.7484]], "relaxed_in": "r²SCAN", "before_relaxation": {"source": "a calculated one from the Alexandria database", "space_group": "C2/m", "cell": {"a": 6.924, "b": 6.958, "c": 6.688, "beta": 120.72}, "sites": [["Ba", "2a", 0, 0, 0], ["Ag", "4h", 0, 0.2299, 0.5], ["Sn", "4i", 0.3901, 0, 0.748]]}}, "values": {"formation_energy_eV_per_atom": -0.432, "energy_above_hull_meV_per_atom": 0, "cohesive_energy_eV_per_atom": 3.29, "band_gap_eV": 0.0, "states_at_fermi_level_per_eV_per_atom": 0.35, "unenhanced_sommerfeld_coefficient_mJ_per_K2_per_mol_of_atoms": 0.83, "density_g_per_cm3": 7.25, "volume_Å3_per_atom": 27.04, "magnetic_order": "none", "formation_energy_with_spin_orbit_eV_per_atom": -0.433, "band_gap_with_spin_orbit_eV": 0.0, "states_at_fermi_level_with_spin_orbit_per_eV_per_atom": 0.35, "dimensions_of_bonding": 3, "is_polar": false, "nearest_neighbours_Å": {"Ag–Sn": 2.81, "Ba–Sn": 3.7}, "neighbours": {"Ba": "8 Sn (2 at 3.70, 4 at 3.72 and 2 at 3.74 Å) and 8 Ag (4 at 3.73 and 4 at 3.79 Å) [2 more Sn at 4.30 Å]", "Ag": "4 Sn (2 at 2.81 and 2 at 2.82 Å), 4 Ag (1 at 3.33, 2 at 3.43 and 1 at 3.53 Å) and 4 Ba (2 at 3.73 and 2 at 3.79 Å)", "Sn": "4 Ag (2 at 2.81 and 2 at 2.82 Å), 1 Sn at 2.89 Å and 4 Ba (1 at 3.70, 2 at 3.72 and 1 at 3.74 Å) [1 more Ba at 4.30 Å]"}, "lowest_mixture_of_other_formulas": [{"formula": "BaAgSn2", "space_group": "Cmcm", "share_of_atoms": 0.8, "formation_energy_eV_per_atom": -0.523, "structure_is_by_analogy": true}, {"formula": "Ag", "share_of_atoms": 0.2}], "energy_above_that_mixture_meV_per_atom": -13}, "measured": ["Measured at an unlisted temperature, in space group I4/mmm: a = 4.810 Å and c = 11.350 Å (Zeitschrift für Naturforschung B 27, 864, 1972; COD 7209364). The relaxed volume is 3.0% larger. The relaxed crystal is less symmetric than the measured one: its cell's shape differs by strains of up to 0.5%, and its atoms are displaced by up to 0.05 Å.", "Measured on BaAg2Sn2 (ThCr2Si2 type, I4/mmm): density 7.47 g/cm³ (X-ray density, X-ray diffraction).", "Measured on BaAg2Sn2 (I4/mmm): volume 26.26 Å³/atom (diffraction)."], "notes_on_the_results": {"notes": ["Another structure of this formula, a measured one (COD 7209364) in space group I4/mmm, is level with the crystal, and has nearly the same volume.", "No lower state came from starting with parallel spins."]}, "run_times": {"relaxation_and_ground_state": ["The learned potential PET-MAD, first guess at the structure, which DFT may not use (5 atoms): 13 s on 4 vCPUs (AMD EPYC).", "r²SCAN single point, 4 runs (5 atoms): from 9 s (243 k-points, light settings) to 16 s (243 k-points, spin-polarised, light settings) on 4 vCPUs (AMD EPYC), summing to 50 s.", "r²SCAN relaxation, 2 runs (5 atoms, 7 steps): 11 s (288 k-points) and 20 s (600 k-points) on 16 vCPUs (AMD EPYC).", "r²SCAN single point with band energies (5 atoms, 360 k-points, bands at 447 k-points): 12 s on 16 vCPUs (AMD EPYC).", "r²SCAN single point with density of states (5 atoms, 147 k-points, 1,176-point k-mesh for the density of states): 7 s on 16 vCPUs (AMD EPYC).", "r²SCAN+SOC single point with density of states (5 atoms, 147 k-points, 1,176-point k-mesh for the density of states): 30 s on 16 vCPUs (AMD EPYC).", "Together these used 26 vCPU-minutes."]}}